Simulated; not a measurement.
{"formula": "BiMnO4", "space_group": "P2/c", "property": "altermagnetism and spin splitting", "method": {"name": "r²SCAN+U (U = 1.7 eV on Mn)", "program": "dft", "known_error": "Its classing of a given order agreed with a second analysis for all 137 antiferromagnets in our tests, so it is as sure as the calculated order and structure."}, "notes": ["The values leave out spin–orbit coupling.", "The remaining notes are on the crystal's structure and ground state.", "In our tests on oxides, the gap in r²SCAN with a U missed measured ones by 0.5 eV on average, and was about as often too wide as too narrow.", "r²SCAN+U can choose the wrong magnetic order, or give one to a crystal that really has none."], "caution": "The crystal's structure or ground state is in some doubt; see the notes after the results.", "structure": {"cell": {"a": 5.718, "b": 8.538, "c": 6.815, "beta": 112.69}, "sites": [["Bi", "2e", 0, 0.1255, 0.25], ["Bi", "2f", 0.5, 0.3696, 0.25], ["Mn", "2e", 0, 0.7554, 0.25], ["Mn", "2f", 0.5, 0.7788, 0.25], ["O", "4g", 0.1338, 0.2524, 0.0506], ["O", "4g", 0.2119, 0.0805, 0.7283], ["O", "4g", 0.2767, 0.3723, 0.7696], ["O", "4g", 0.3603, 0.2174, 0.4498]], "relaxed_in": "r²SCAN+U (U = 1.7 eV on Mn)", "starting_structure": "a calculated one from the Alexandria database"}, "values": {"is_altermagnet": false, "largest_spin_moment_within_a_sphere_μB": 2.6}, "ground_state": {"method": "r²SCAN+U", "program": "dft", "energy_above_hull_meV_per_atom": 100, "magnetic_order": "antiferromagnetic"}, "notes_on_the_results": {"notes": ["In the calculated order, spins are parallel out to 2.87 Å, and opposed in all of the Mn2–Mn2 pairs at 5.09 Å and in all of the Mn1–Mn2 pairs at 5.30 Å. An element's sites are numbered as they come in the structure. The real crystal's pattern can be another.", "It isn't an altermagnet, since a translation takes one spin's atoms to the other's, which makes the two spins' bands the same at every k-point. None of the orders that were searched is one.", "The remaining notes are on the crystal's structure and ground state.", "The crystal's relaxation began in space group C2/c with 12 atoms in the primitive cell, and didn't keep that symmetry.", "The ground state's band edges weren't searched for again with spin–orbit coupling, so its gap with that may be too wide."]}}